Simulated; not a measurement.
{"formula": "CdTe", "space_group": "F-43m", "property": "point defect", "of": {"defect": "F on Te's site"}, "method": {"name": "HSE06 supercell at one k-point, with the atoms relaxed from where r²SCAN+rVV10 left them after a search in PBEsol, and corrected for its size, with r²SCAN+rVV10's changes of energy in a larger supercell of 128 atoms", "program": "VASP 6.6.1, with our DFT code for the band gap and the permittivities, and pydefect 0.10.1 for the correction", "known_error": "Twenty donors' levels were 0.13 eV from measured ones on average, but the eight deeper than 0.1 eV were 0.3 off and the worst 1.2; those tests had no larger supercell and no relaxation in the hybrid."}, "notes": ["Charges from +1 to −1 were calculated, in a supercell of 54 atoms whose images lie 13.8 Å apart. There, at one mean-value k-point, away from Γ, VASP relaxed nine defect structures with PBEsol, and then, with r²SCAN+rVV10, the best at each charge that the defect held. A relaxation stops, often at its first step in the second functional, once it is predicted to gain under 4 meV more in the first or 8 meV in the second, and that gain is counted. One that runs out of steps may have up to 50 meV left. The size correction (after Kumagai and Oba) uses a static permittivity of 10.5.", "Only the nearest neighbours are listed, so longer bonds may be left out.", "The remaining notes are on the crystal's structure and ground state.", "Without spin–orbit coupling, a narrow gap in r²SCAN+rVV10 of a compound of Sb, Te, Hg or Tl can be too wide as well as too narrow.", "With spin–orbit coupling a gap in r²SCAN+rVV10 is usually too narrow, so it needn't be nearer the real one than the gap without."], "values": {"host_band_gap_eV": 1.57, "stable_charges": [1, -1], "transition_levels": [{"charges": "+1/-1", "above_valence_band_eV": 1.42, "below_conduction_band_eV": 0.15}]}, "structure": {"cell": {"a": 6.52}, "sites": [["Cd", "4a", 0, 0, 0], ["Te", "4c", 0.25, 0.25, 0.25]], "relaxed_in": "r²SCAN+rVV10", "starting_structure": "a measured one from the Crystallography Open Database"}, "ground_state": {"method": "r²SCAN+rVV10", "program": "our DFT code", "energy_above_hull_meV_per_atom": 0, "magnetic_order": "none"}, "notes_on_the_results": {"notes": ["VASP then relaxed the perfect cell and three of the defect's structures in HSE06, on the same lattice but without dispersion forces. The perfect cell's atoms hardly moved. The valence-band top is the perfect cell's highest level, moved by r²SCAN's step from its k-point to the true top, and the gap of 1.6 eV is HSE06's by our DFT code. These values leave out spin–orbit coupling, which narrows the ground state's gap by 0.26 eV.", "With r²SCAN+rVV10, VASP also relaxed the states that are stable or nearly so in a larger supercell, of 128 atoms whose images lie 18.4 Å apart, and corrected them likewise. That changed their energies by 0.00 eV at +1, −0.07 eV at 0 and −0.05 eV at −1. HSE06 wasn't run in that cell, and its energies at those charges are given the same changes.", "As the Fermi level rises through the gap, the defect's charge goes from +1 to −1. (+1/−1) lies 1.42 eV above the valence-band top and 0.15 eV below the conduction-band bottom. It takes more than one electron at once (negative U), and there the charge 0 lies 0.14 eV higher by a hydrogen-like estimate.", "Counting from the valence-band top, the study from r²SCAN+rVV10's energies, in the same gap, has (+1/−1) at 1.14 eV.", "At a charge of +1, it has 2 Cd at 2.22 Å, where Te had 4 Cd at 2.82 Å, and lies 0.8 Å off the site. At a charge of −1, it has 3 Cd at 2.23 to 2.96 Å, where Te had 4 Cd at 2.82 Å, and lies 1.2 Å off the site, and 2 Cd atoms have moved 0.8 to 1.0 Å towards the defect's site.", "The defect's own relaxation in HSE06 gained 0.03 eV at +1, 0.06 eV at 0 and 0.01 eV at −1."]}, "run_times": {"this_property": ["Our DFT code, r²SCAN single point, 2 runs (2 atoms): 2 s (5×5×5 k-mesh) and 3 s (8×8×8 k-mesh) on 4 vCPUs (Intel Xeon 6975P-C).", "Our DFT code, r²SCAN single point with band energies, 3 runs (2 atoms): from 3 s (7×7×7 k-mesh, bands at 4 k-points) to 5 s (5×5×5 k-mesh, bands at 2 k-points) on 4 vCPUs, summing to 12 s.", "Our DFT code, HSE06 single point (2 atoms, 6×6×6 k-mesh): 4 s on 16 vCPUs (AMD EPYC).", "Our DFT code, r²SCAN DFPT Γ-point phonons, permittivity and Born charges with their ground state (2 atoms, 7×7×7 k-mesh, 10×10×10 k-mesh for the density and further k-points of its own for the field's response): 36 s on 4 vCPUs (AMD EPYC).", "pydefect, finite-size charge corrections, 12 runs: 2 to 3 s each on 4 vCPUs, summing to 26 s.", "Its runs, timed or not, include those on the perfect crystal, and the semilocal search for the defect's structures."]}}